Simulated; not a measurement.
{"reaction": "PtCl2 → PtCl + Cl", "what": "Loss of Cl from platinum dichloride as a radical, in the gas", "about": "Each species is calculated as one uncharged molecule in vacuum, in its lowest form found, whatever its form in a real solid, liquid or vapour. Molecules are chosen to fill series, and some have never been made.", "series": ["Loss of Cl from MCl2 as a radical, in the gas", "Loss of X from PtX2 as a radical, in the gas", "Loss of Cl from PtClₙ as a radical, in the gas"], "method": {"program": "The DFT code, in Gaussian basis sets, with all electrons and scalar relativity (X2C).", "structures": "Shapes, conformers and spins were searched with the learned potential OrbMol-v2. The lowest few of each spin were then relaxed in PBE0-D3(BJ), which also gave the harmonic vibrations. That used x2c-TZVPPall on C and H, and the energies' basis on other atoms.", "energies": "Single points on those structures, each with a search for lower electronic states, in x2c-TZVPPall (quadruple zeta from K on) with added diffuse functions, and with no counterpoise correction. Open shells are unrestricted, and so is a singlet where that lowers it. Each species has the spin that is lowest in ωB97M-V, which is the main method. ωB97M(2) is a double hybrid. Its second-order term can fail badly for a partly filled d shell, above all in the first row.", "CCSD(T)": "On restricted Hartree–Fock orbitals, in x2c-TZVPPall, plus MP2's change on going to x2c-QZVPPall with added diffuse functions. Hf to Hg instead have cc-pwCVTZ-PP and cc-pwCVQZ-PP, with core potentials. The valence is correlated, with any shells just under it, and the rest is frozen. It isn't extrapolated to a complete basis. Where CCSD(T)'s reference wasn't Hartree–Fock's lowest determinant, both runs of MP2 kept that reference, by maximum overlap. ", "thermal_terms": "An ideal gas at 1 bar, of rigid rotors with PBE0-D3(BJ)'s unscaled harmonic vibrations. The entropy of modes under about 100 cm⁻¹ is damped by Grimme's formula. Only one conformer counts, so entropies and free energies of floppy molecules are rough. All the methods share these terms, and the spin–orbit shift.", "charges_and_bond_orders": "Intrinsic charges and spin populations come from the DFT code's own form of intrinsic atomic orbitals, and bond orders are Wiberg–Mayer indices in similar orbitals.", "spin_orbit_coupling": "Its shift is that of self-consistent two-component PBE0, in a triple-zeta basis with spin–orbit core potentials on heavy atoms. A light degenerate radical has its first-order lowering instead, and a free F, Cl or Br atom has its hydride's shift plus that lowering (an atom's from the DFT code's built-in PBE atom)."}, "check_against_measurements": "This reaction counts as unchecked, as the check had too few cases like it. On 30 measured transition metals' bond enthalpies (nearly all to F, Cl or methyl, and none of them to Zr or Hf), ωB97M-V is off by a mean of 18 kJ/mol (4.8%), and passes the marks that were set beforehand.", "check_of_the_search": "Of 139 random reactions that were searched again, with 2.5 times the effort and other random starts, 0 of 263 species and 2 of 32 saddles came out over 4 kJ/mol lower. The largest fall in a barrier was 41 kJ/mol (13%). The reaction enthalpies moved by a mean of 0.1 kJ/mol (0.04%). That leaves out 1 whose repeat hadn't ended.", "doubts": ["PtCl has a degenerate ground state, whose spin–orbit lowering (about 22 kJ/mol to first order) is treated only roughly, and may be missed in part or wholly. Every method shares that error.", "Some of these results are doubtful; see the notes after them."], "products_less_reactants": {"enthalpy_at_298_K_kJ_per_mol": {"ωB97M-V": 326.3, "PBE0-D3(BJ)": 350.8, "r²SCAN-D4": 380.1, "ωB97M(2)": 338.7, "CCSD(T)": 331.6}, "agreement": "The 5 values agree on its sign. They span 54 kJ/mol, or 16% of ωB97M-V's.", "its_parts_kJ_per_mol": {"ωB97M-V electronic energy": 342.3, "spin–orbit shift": -13.7, "PBE0-D3(BJ) zero-point energy": -3.7, "heating to 298 K": 1.3}, "PBE0-D3(BJ)_entropy_at_298_K_J_per_mol_K": 136, "ωB97M-V_Gibbs_energy_at_1_bar_kJ_per_mol": {"298 K": 286, "500 K": 257, "700 K": 229}, "D3(BJ)_dispersion's_part_of_PBE0's_value_kJ_per_mol": 4.1}, "the_broken_bond_in_PBE0-D3(BJ)": {"ligand": "Cl", "distances_Å": {"Pt–Cl": 2.145}, "bond_order": 0.94, "relaxed_force_constant_N_per_m": 319, "ligand's_intrinsic_charge_e": -0.28, "ligand's_Bader_charge_e": -0.3, "electronic_energy_to_part_the_unrelaxed_fragments_kJ_per_mol": 368, "their_relaxation_afterwards_kJ_per_mol": {"the rest": 0, "the ligand": 0}}, "ceilings_on_the_rate": {"method": "A rough ceiling, as no path was searched: the equilibrium constant, times the rate at which the two products would rejoin if every collision of hard spheres 5 Å across did so, and at most kT/h. A barrier to rejoining, a change of spin or the need to line up makes the real rate lower, perhaps by powers of ten. It's the forward rate alone, in the high-pressure limit, so a small molecule at a reactor's pressure can be far slower, and a surface far faster. The rates aren't checked against measurements, and an error of 10 kJ/mol changes one 8-fold at 300 °C. The methods share their entropies, whose error can be tenfold too, and isn't in the spread.", "200 °C": {"log10_of_the_rate_per_s": {"ωB97M-V": -19.0, "PBE0-D3(BJ)": -21.7, "r²SCAN-D4": -24.9, "ωB97M(2)": -20.3, "CCSD(T)": -19.6}, "spread_across_methods_in_powers_of_ten": 5.9, "in_ωB97M-V": {"set_by": "the products' parting", "ΔH_kJ_per_mol": 325, "log10_of_the_prefactor_of_exp(−ΔH/RT)_per_s": 16.9}}, "300 °C": {"log10_of_the_rate_per_s": {"ωB97M-V": -12.7, "PBE0-D3(BJ)": -14.9, "r²SCAN-D4": -17.6, "ωB97M(2)": -13.8, "CCSD(T)": -13.2}, "spread_across_methods_in_powers_of_ten": 4.9, "in_ωB97M-V": {"set_by": "the products' parting", "ΔH_kJ_per_mol": 325, "log10_of_the_prefactor_of_exp(−ΔH/RT)_per_s": 16.9}}, "400 °C": {"log10_of_the_rate_per_s": {"ωB97M-V": -8.3, "PBE0-D3(BJ)": -10.2, "r²SCAN-D4": -12.5, "ωB97M(2)": -9.2, "CCSD(T)": -8.7}, "spread_across_methods_in_powers_of_ten": 4.2, "in_ωB97M-V": {"set_by": "the products' parting", "ΔH_kJ_per_mol": 324, "log10_of_the_prefactor_of_exp(−ΔH/RT)_per_s": 16.8}}}, "species": [{"species": "PtCl2", "name": "platinum dichloride", "formula": "Cl2Pt", "spin": "triplet", "⟨S²⟩_in_ωB97M-V": 2.01, "spins_tried": ["singlet", "triplet"], "electronic_energies_of_other_low_spins_over_this_one_kJ_per_mol": {"broken-symmetry singlet (a mixture of spins, with ⟨S²⟩ = 1.01 in ωB97M-V)": {"ωB97M-V": 27.5, "PBE0-D3(BJ)": 25.1, "r²SCAN-D4": 24.1, "ωB97M(2)": 26.7}}, "starts_relaxed": {"by the learned potential": 18, "by DFT, until clearly higher": 7}, "in_PBE0-D3(BJ)": {"bonds_to_the_centre": [{"ligand": "Cl", "count": 2, "distances_Å": {"Pt–Cl": 2.145}, "bond_order": 0.94, "relaxed_force_constant_N_per_m": 319, "ligand's_intrinsic_charge_e": -0.28}], "angles_degrees": {"Cl–Pt–Cl": [180]}, "centre's_charge_e": {"intrinsic": 0.55, "Bader": 0.61}, "centre's_intrinsic_spin_population": 1.27, "dipole_moment_D": 0.0, "highest_filled_level_eV": -8.42, "orbital_gap_eV": 3.24, "zero_point_energy_kJ_per_mol": 6.0, "entropy_at_298_K_J_per_mol_K": 286, "strongest_harmonic_infrared_bands_[cm⁻¹,km/mol]": [[436, 94]], "atoms_Å": "Pt 0.000 0.000 0.000; Cl -1.794 0.465 1.080; Cl 1.793 -0.467 -1.080"}}, {"species": "PtCl", "name": "platinum monochloride", "formula": "ClPt", "spin": "doublet", "⟨S²⟩_in_ωB97M-V": 0.752, "spins_tried": ["doublet", "quartet"], "starts_relaxed": {"by the learned potential": 14, "by DFT, until clearly higher": 2}, "in_PBE0-D3(BJ)": {"bonds_to_the_centre": [{"ligand": "Cl", "count": 1, "distances_Å": {"Pt–Cl": 2.141}, "bond_order": 1.13, "relaxed_force_constant_N_per_m": 281, "ligand's_intrinsic_charge_e": -0.27}], "centre's_charge_e": {"intrinsic": 0.27, "Bader": 0.3}, "centre's_intrinsic_spin_population": 0.8, "dipole_moment_D": 2.84, "highest_filled_level_eV": -7.27, "orbital_gap_eV": 2.87, "zero_point_energy_kJ_per_mol": 2.4, "entropy_at_298_K_J_per_mol_K": 257, "strongest_harmonic_infrared_bands_[cm⁻¹,km/mol]": [[398, 23]], "atoms_Å": "Pt 0.000 0.000 0.000; Cl -1.663 0.651 1.181"}}, {"species": "Cl", "name": "chlorine atom", "formula": "Cl", "smiles": "[Cl]", "spin": "doublet", "⟨S²⟩_in_ωB97M-V": 0.752}], "notes_on_the_results": {"doubts": ["PtCl2 has a degenerate ground state, whose spin–orbit lowering (about 8 kJ/mol to first order) is treated only roughly, and may be missed in part or wholly. Every method shares that error.", "The DFT code warned of PtCl2 in CCSD(T) (reference not lowest), so that method's value is less sure.", "The DFT code warned of PtCl in ωB97M-V (unstable start), so that method's value is less sure.", "The DFT code warned of PtCl in ωB97M(2) (unstable start), so that method's value is less sure.", "The DFT code warned of PtCl in r²SCAN-D4 (unstable start), so that method's value is less sure.", "The DFT code warned of PtCl in CCSD(T) (reference not lowest), so that method's value is less sure."]}, "run_times": ["search over shapes, conformers and spins, with the learned potential OrbMol-v2, 2 runs (2 to 3 atoms): 14 s each on 4 vCPUs (AMD EPYC).", "PBE0-D3(BJ) relaxations and vibrations, in the DFT code, 3 runs (1 to 3 atoms): 5 to 1,541 s each on 4 vCPUs (AMD EPYC, Intel Xeon).", "single points in four functionals, with PBE0's charges and bond orders, in the DFT code, 4 runs (1 to 3 atoms): 7 to 309 s each on 4 vCPUs (AMD EPYC, Intel Xeon).", "PBE0 single points without and with spin–orbit coupling, in the DFT code, 3 runs (2 to 3 atoms): 3 to 96 s each on 4 vCPUs (AMD EPYC).", "CCSD(T) in a triple-zeta basis, and MP2 in a quadruple-zeta one, in the DFT code, 4 runs (2 to 3 atoms): 40 to 90 s each on 8 vCPUs (AMD EPYC, Intel Xeon).", "CCSD(T) in a triple-zeta basis, and MP2 in a quadruple-zeta one, in the DFT code (1 atoms): 4 s on 4 vCPUs (AMD EPYC).", "PBE0-D3(BJ) single points of the two unrelaxed fragments, in the DFT code (2 atoms): 16 s on 4 vCPUs (AMD EPYC)."]}